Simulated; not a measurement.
{"material": "amorphous SiO₂/largely crystalline HfO₂ with an oxide layer of 75% Dy and 25% Gd", "family": "dipole layers between amorphous silica and largely crystalline hafnia", "design": {"dopant": "Gd", "codopant": "Dy", "share": 75}, "added_cations_1e14_per_cm2": {"Dy": 5.44, "Gd": 1.81}, "method": "Learned potentials made this structure. NEP89 quenched the two films, and PET-MAD relaxed them, and then, with every mass set to 25 u, melted the middle of the stack at 5000 K, held it at 3200 K for 4.5 ps, cooled it to 1400 K in 9 ps and then to 100 K, and relaxed it. r²SCAN in VASP at 420 eV (PAW, Γ point, dipole correction) then relaxed it for up to 12 steps, towards 0.12 eV/Å. Atoms tagged 0 stayed where the potentials put them, and those tagged 2 moved as one body. A threshold shift is the vacuum step of a blank, which is the same stack with a layer of HfO₂, less this stack's. The learned potential is poor for open 4f shells, so it melted Y in place of Dy, and only the DFT relaxation tells the two apart. There Dy is trivalent, with its 4f electrons held in the core, so their levels are left out of the gap. The learned potential is poor for open 4f shells, so it melted Y in place of Gd, and only the DFT relaxation tells the two apart. There Gd is trivalent, with its 4f electrons held in the core, so their levels are left out of the gap. Our DFT code has no PAW file of Eu, Gd or Yb with 4f in the core, so VASP calculated these cells. The undoped ones are our DFT code's.", "check_against_measurements": "This method missed its check: for six elements, differences between mean shifts were 0.32 V off, where 0.25 was allowed and predicting no change gives 0.44. That supports a large change's direction, and not its size. The other quantities are unchecked. Measured with Dy alone, in other stacks: about −0.25 V from a 1 nm cap, of which an unknown share reached the interface (Van Elshocht et al., Journal of Vacuum Science and Technology B 27, 209, 2009). Measured with Gd alone, in other stacks: about −0.35 V from a cap of unknown dose, though +0.11 V without the gate's silicon overlayer (Caraveo-Frescas et al., Applied Physics Letters, 2012).", "limits": "There is no silicon channel, gate metal or fixed charge, and the layer was put at the interface by hand. The potentials have no explicit long-range electrostatics. PET-MAD's energies favour large dipoles more than r²SCAN's do, so it probably exaggerates differences between layers. The slab's free faces can set its gap. The melt's height is fixed by an assumed volume for each oxide, which the added thickness mostly repeats.", "note": "This is one small glass. Its step scatters from glass to glass by 0.6 to 1.2 V, depending on the layer, so only the mean of many is a prediction. A state's shares are of its weight inside VASP's PAW spheres, and another division would give other shares.", "caution": "Some of these results are doubtful; see the notes after them.", "zero_of_the_shifts": "The blank only adds HfO₂ to HfO₂, which should shift nothing, yet its vacuum step lies 0.26 ± 0.05 V from that of the stack with no layer, for an unknown cause. So the zero of these shifts is unsure by about that much, and those from the blank were mostly more negative than the measured ones.", "threshold_shift_of_all_cells_V": {"mean": -0.451, "standard_error": 0.075, "cells": 128, "mean_from_the_stack_with_no_layer": -0.186}, "r2SCAN": {"vacuum_step_hafnia_less_silica_eV": -0.81, "slab_gap_eV": 4.119, "highest_filled_state_shares": {"O": 0.91, "Si": 0.0, "Hf": 0.03, "Gd": 0.0, "Dy": 0.05}, "lowest_empty_state_shares": {"O": 0.15, "Si": 0.0, "Hf": 0.84, "Gd": 0.0, "Dy": 0.01}, "threshold_shift_V": -0.419, "largest_force_left_eV_per_angstrom": 0.249, "dopants": {"Dy": {"effective_coordination_number": 5.0, "oxygen_bond_angstrom": 2.258, "share_of_its_oxygens_on_Si": 0.12, "share_of_its_oxygens_on_Hf": 0.79}, "Gd": {"effective_coordination_number": 5.22, "oxygen_bond_angstrom": 2.282, "share_of_its_oxygens_on_Si": 0.55, "share_of_its_oxygens_on_Hf": 0.45}}, "Si_O_Si_bridges": 45, "oxygens_on_one_Si": 6, "O_O_bonds": 0}, "structure_from_the_learned_potentials": {"cell_angstrom": [10.5, 10.5, 29.0], "elements": "O Si O O Si Si O O O O O Si O Si O Si O O Si O O O O Si Si O Si O Si O Si O O O Si Si O O Si O O O Si O Si O Si Si Si O O O Si Si O O O Si O O O O O O O Si O O O O O O O O O Hf Hf O O O O O O O O Hf O O O O O O O Hf O O O O O O Hf Hf O O O O Hf O Hf Hf O O O Hf Hf O O O O Hf O O O Hf O Hf O O O Hf Hf Hf O Hf O Hf O Hf Hf Hf Hf O O Hf O O Gd Dy O O O Dy Dy O Dy Gd O Dy Dy O O O O O", "tags": "10000011001001100010110110111100101010111001000100110000111000100000101021221112222212211222121221111221111112211112122111212222222222111122111111111111111111111111", "positions_angstrom": [[8.343, 9.495, 9.642], [5.124, 1.172, 6.245], [5.323, 3.706, 8.583], [8.865, 1.651, 5.948], [7.66, 2.62, 6.467], [10.136, 1.412, 6.918], [6.342, 9.821, 11.436], [0.794, 1.89, 12.536], [8.237, 4.099, 6.215], [4.528, 6.225, 8.589], [0.259, 8.002, 12.285], [8.641, 9.618, 8.075], [7.549, 8.554, 5.224], [1.772, 2.916, 11.684], [8.946, 0.514, 12.946], [0.167, 6.698, 8.609], [8.772, 8.165, 7.373], [3.753, 8.69, 9.05], [2.951, 10.014, 9.481], [9.89, 0.076, 7.797], [9.3, 4.041, 10.159], [3.271, 2.626, 12.133], [0.75, 8.021, 7.813], [9.562, 7.179, 11.56], [1.768, 8.374, 11.722], [2.434, 0.303, 8.109], [7.248, 8.781, 10.58], [8.134, 7.99, 11.688], [2.842, 5.412, 11.426], [3.418, 4.635, 10.1], [5.025, 7.752, 8.634], [9.002, 6.321, 5.405], [6.114, 1.763, 10.305], [10.246, 2.674, 7.947], [9.682, 1.683, 12.188], [6.013, 2.256, 8.78], [3.492, 8.568, 15.591], [3.163, 4.462, 7.186], [10.196, 2.766, 9.62], [3.883, 5.451, 12.698], [3.979, 0.321, 10.465], [3.552, 1.296, 5.865], [1.809, 5.321, 6.884], [9.293, 9.301, 15.243], [9.44, 5.14, 6.433], [1.423, 5.681, 8.437], [2.34, 0.419, 6.499], [8.552, 4.316, 11.622], [8.935, 7.883, 5.765], [7.305, 10.165, 7.351], [1.774, 9.469, 10.497], [6.958, 4.314, 11.713], [4.047, 4.688, 8.578], [1.264, 8.144, 6.264], [5.156, 1.198, 7.883], [0.493, 4.634, 6.163], [6.235, 7.874, 9.716], [5.365, 0.651, 11.253], [9.549, 1.561, 10.54], [9.471, 5.82, 7.911], [0.996, 1.225, 6.094], [10.416, 8.448, 5.36], [9.226, 5.727, 12.172], [2.024, 6.709, 6.017], [6.22, 2.295, 5.755], [6.49, 9.203, 6.302], [7.465, 2.416, 8.071], [5.609, 8.139, 7.158], [10.094, 7.101, 10.034], [2.268, 9.375, 5.977], [1.261, 2.772, 10.111], [5.518, 10.246, 5.568], [4.397, 5.058, 23.726], [7.783, 1.114, 15.627], [6.881, 10.307, 21.959], [8.356, 3.307, 23.346], [9.688, 6.382, 19.358], [0.287, 8.469, 20.044], [3.186, 9.884, 18.163], [1.631, 3.304, 21.96], [4.399, 8.556, 23.723], [6.878, 3.308, 21.963], [9.604, 3.316, 21.758], [4.399, 1.557, 23.723], [0.535, 1.85, 20.12], [5.766, 5.058, 22.253], [4.356, 10.309, 21.766], [3.293, 1.59, 19.412], [9.854, 2.572, 16.918], [1.631, 6.804, 21.962], [1.957, 1.552, 23.773], [9.651, 1.559, 23.712], [8.456, 2.046, 19.283], [0.518, 5.054, 22.245], [0.588, 0.089, 18.075], [7.211, 8.558, 23.774], [1.956, 5.052, 23.775], [5.864, 1.618, 20.17], [8.701, 9.864, 17.664], [1.728, 3.179, 18.086], [1.459, 8.69, 18.452], [0.521, 8.553, 22.243], [4.353, 6.809, 21.768], [5.889, 5.105, 20.136], [5.248, 8.613, 20.078], [2.594, 8.828, 13.039], [2.282, 1.264, 17.476], [2.747, 7.196, 18.773], [5.15, 8.923, 16.667], [0.521, 1.553, 22.242], [7.212, 1.556, 23.773], [5.702, 0.09, 17.791], [0.191, 7.6, 17.434], [4.689, 0.048, 19.537], [8.61, 7.96, 16.69], [1.957, 8.555, 23.774], [5.384, 7.084, 17.736], [6.88, 6.807, 21.964], [1.634, 10.305, 21.957], [5.888, 1.744, 16.196], [6.242, 3.31, 17.67], [8.25, 7.36, 18.611], [9.65, 5.059, 23.719], [10.066, 3.285, 18.913], [9.651, 8.556, 23.714], [8.357, 6.805, 23.347], [4.351, 3.312, 21.768], [9.604, 6.808, 21.758], [7.209, 5.057, 23.776], [3.102, 3.303, 23.352], [8.358, 10.306, 23.344], [5.768, 1.556, 22.252], [9.607, 10.308, 21.758], [3.104, 10.303, 23.35], [0.77, 4.788, 20.12], [6.9, 3.348, 19.568], [10.345, 5.104, 17.797], [4.617, 6.67, 19.532], [3.103, 6.803, 23.352], [5.769, 8.558, 22.251], [9.708, 0.498, 16.306], [8.555, 4.638, 19.522], [3.539, 4.82, 19.202], [2.546, 3.352, 19.998], [1.202, 5.558, 15.36], [1.328, 0.611, 15.716], [7.43, 10.042, 14.105], [9.827, 4.572, 15.734], [9.097, 3.165, 12.673], [5.833, 3.386, 14.976], [2.389, 6.956, 11.164], [2.863, 6.662, 14.425], [5.992, 5.2, 16.42], [1.539, 4.55, 11.933], [9.413, 0.095, 19.576], [5.228, 3.495, 12.786], [3.782, 1.632, 16.25], [2.152, 5.409, 17.432], [3.152, 0.014, 14.463], [5.346, 1.199, 12.754], [6.814, 8.35, 15.749], [5.362, 10.45, 15.136], [8.178, 5.951, 16.016], [3.899, 5.612, 15.969]]}, "structure_after_r2SCAN": {"cell_angstrom": [10.5, 10.5, 29.0], "elements": "O Si O O Si Si O O O O O Si O Si O Si O O Si O O O O Si Si O Si O Si O Si O O O Si Si O O Si O O O Si O Si O Si Si Si O O O Si Si O O O Si O O O O O O O Si O O O O O O O O O Hf Hf O O O O O O O O Hf O O O O O O O Hf O O O O O O Hf Hf O O O O Hf O Hf Hf O O O Hf Hf O O O O Hf O O O Hf O Hf O O O Hf Hf Hf O Hf O Hf O Hf Hf Hf Hf O O Hf O O Gd Dy O O O Dy Dy O Dy Gd O Dy Dy O O O O O", "tags": "10000011001001100010110110111100101010111001000100110000111000100000101021221112222212211222121221111221111112211112122111212222222222111122111111111111111111111111", "positions_angstrom": [[8.346, 9.508, 9.64], [5.124, 1.172, 6.245], [5.323, 3.706, 8.583], [8.865, 1.651, 5.948], [7.66, 2.62, 6.467], [10.136, 1.412, 6.918], [6.334, 9.831, 11.375], [0.829, 1.958, 12.476], [8.237, 4.099, 6.215], [4.528, 6.225, 8.589], [0.28, 8.055, 12.226], [8.641, 9.618, 8.075], [7.549, 8.554, 5.224], [1.808, 2.929, 11.597], [9.099, 0.569, 12.974], [0.167, 6.698, 8.609], [8.772, 8.165, 7.373], [3.753, 8.69, 9.05], [2.923, 10.006, 9.446], [9.89, 0.076, 7.797], [9.41, 4.108, 10.132], [3.298, 2.599, 11.994], [0.75, 8.021, 7.813], [9.571, 7.227, 11.553], [1.757, 8.383, 11.577], [2.434, 0.303, 8.109], [7.248, 8.773, 10.547], [8.128, 8.034, 11.702], [2.803, 5.433, 11.298], [3.358, 4.583, 10.028], [5.025, 7.752, 8.634], [9.002, 6.321, 5.405], [6.093, 1.769, 10.306], [10.246, 2.674, 7.947], [9.73, 1.75, 12.171], [6.013, 2.256, 8.78], [3.518, 8.55, 15.306], [3.163, 4.462, 7.186], [10.225, 2.79, 9.597], [3.937, 5.52, 12.458], [3.946, 0.306, 10.428], [3.552, 1.296, 5.865], [1.809, 5.321, 6.884], [9.377, 9.153, 14.781], [9.44, 5.14, 6.433], [1.423, 5.681, 8.437], [2.34, 0.419, 6.499], [8.616, 4.378, 11.562], [8.935, 7.883, 5.765], [7.305, 10.165, 7.351], [1.684, 9.482, 10.366], [7.034, 4.376, 11.543], [4.047, 4.688, 8.578], [1.264, 8.144, 6.264], [5.156, 1.198, 7.883], [0.493, 4.634, 6.163], [6.246, 7.852, 9.702], [5.318, 0.64, 11.207], [9.532, 1.623, 10.53], [9.471, 5.82, 7.911], [0.996, 1.225, 6.094], [10.416, 8.448, 5.36], [9.268, 5.774, 12.174], [2.024, 6.709, 6.017], [6.22, 2.295, 5.755], [6.49, 9.203, 6.302], [7.465, 2.416, 8.071], [5.609, 8.139, 7.158], [10.03, 7.129, 10.003], [2.268, 9.375, 5.977], [1.294, 2.748, 10.035], [5.518, 10.246, 5.568], [4.459, 5.044, 23.16], [7.787, 1.02, 15.266], [6.943, 10.292, 21.393], [8.418, 3.293, 22.78], [9.788, 6.332, 18.8], [0.412, 8.477, 19.518], [3.265, 9.872, 17.704], [1.693, 3.29, 21.394], [4.461, 8.542, 23.157], [6.94, 3.294, 21.397], [9.666, 3.301, 21.192], [4.461, 1.542, 23.157], [0.615, 1.822, 19.552], [5.828, 5.044, 21.687], [4.418, 10.295, 21.2], [3.366, 1.594, 18.888], [9.944, 2.496, 16.364], [1.693, 6.789, 21.396], [2.019, 1.538, 23.207], [9.713, 1.545, 23.146], [8.534, 2.013, 18.744], [0.58, 5.04, 21.679], [0.667, 0.017, 17.51], [7.273, 8.544, 23.208], [2.018, 5.037, 23.209], [5.93, 1.602, 19.644], [8.793, 9.814, 17.126], [1.799, 3.16, 17.564], [1.541, 8.654, 17.916], [0.583, 8.539, 21.677], [4.415, 6.795, 21.202], [5.961, 5.075, 19.593], [5.3, 8.594, 19.535], [2.724, 8.833, 12.763], [2.324, 1.238, 17.006], [2.829, 7.174, 18.237], [5.2, 8.874, 16.318], [0.583, 1.539, 21.676], [7.274, 1.542, 23.207], [5.802, 0.068, 17.37], [0.25, 7.491, 17.011], [4.731, 0.045, 19.055], [8.679, 7.887, 16.228], [2.019, 8.541, 23.208], [5.486, 7.015, 17.288], [6.942, 6.792, 21.398], [1.696, 10.29, 21.391], [5.976, 1.683, 15.858], [6.311, 3.257, 17.24], [8.328, 7.329, 18.142], [9.712, 5.045, 23.153], [10.125, 3.245, 18.335], [9.713, 8.541, 23.148], [8.419, 6.791, 22.781], [4.413, 3.298, 21.202], [9.666, 6.794, 21.192], [7.271, 5.042, 23.21], [3.164, 3.289, 22.786], [8.419, 10.291, 22.778], [5.83, 1.542, 21.686], [9.669, 10.293, 21.192], [3.166, 10.289, 22.783], [0.831, 4.782, 19.559], [7.014, 3.318, 19.1], [10.383, 5.02, 17.233], [4.658, 6.632, 19.032], [3.165, 6.789, 22.786], [5.831, 8.543, 21.685], [9.786, 0.429, 15.737], [8.634, 4.599, 18.961], [3.599, 4.798, 18.71], [2.612, 3.327, 19.471], [1.261, 5.581, 14.912], [1.429, 0.6, 15.226], [7.404, 9.886, 13.795], [9.896, 4.528, 15.15], [9.146, 3.247, 12.655], [5.938, 3.358, 14.643], [2.283, 6.94, 10.98], [2.941, 6.708, 14.152], [6.103, 5.157, 16.034], [1.546, 4.55, 11.86], [9.494, 0.063, 19.012], [5.252, 3.541, 12.589], [3.86, 1.603, 15.825], [2.176, 5.364, 16.976], [3.293, 0.072, 14.1], [5.253, 1.162, 12.7], [6.863, 8.273, 15.364], [5.407, 10.333, 14.834], [8.259, 5.895, 15.539], [3.98, 5.568, 15.593]]}, "notes_on_the_results": {"known_limit": "Where our DFT code holds a lanthanide's 4f shell in the core, it uses pslibrary's PAW files with an added f projector. That projector was set by agreement with VASP, so a repeat in VASP isn't wholly independent. "}, "run_times": ["melt and quench of 2 cells with the learned potential PET-MAD, 64 runs (164 atoms): 3,601 to 6,739 s each on 4 vCPUs (AMD EPYC).", "r²SCAN relaxation in VASP, 128 runs (164 atoms): 1,107 to 6,938 s each on 16 vCPUs (AMD EPYC, Intel Xeon).", "HSE06 single point in VASP, 4 runs (164 atoms): 1,391 to 2,169 s each on 16 vCPUs (AMD EPYC, Intel Xeon)."]}